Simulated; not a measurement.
{"formula": "Na2CeCuF8", "space_group": "P-1", "property": "refractive index and optical absorption", "method": {"name": "r²SCAN by independent particles, moved to HSE06's gap, without excitons, local fields, phonons or spin–orbit coupling", "program": "dft", "known_error": "We have no test on magnets, and in our tests on 54 other crystals with direct gaps over 1.2 eV, it missed the refractive index measured below the gap by 3% on average."}, "notes": ["The onsets share the error of HSE06's gap. In our tests on 44 magnetic insulators of 3d metals, HSE06 missed the measured gap, mostly an edge of absorption, by 0.7 eV on average, and was usually too wide.", "Coordinates of k are in the reciprocal axes of the conventional cell.", "The remaining notes are on the crystal's structure and ground state.", "r²SCAN can choose the wrong magnetic order, or give one to a crystal that really has none."], "caution": "Some of these results are doubtful; see the notes after them.", "values": {"refractive_index_at_long_wavelengths": 1.57, "electronic_permittivity": 2.47, "refractive_index_at_589_nm": 1.61, "refractive_index_at_589_nm_by_polarisation": {"at 42° from a": 1.53, "at 45° from b": 1.58, "at 15° from c": 1.7}, "birefringence_at_long_wavelengths": 0.128, "birefringence_at_589_nm": 0.169, "abbe_number": 18, "onset_of_direct_absorption_at_1_per_μm_eV": 3.31, "onset_above_band_gap_eV": 0.26, "onset_of_direct_absorption_at_10_per_μm_eV": 3.43, "direct_absorption_at_589_nm_per_μm": 0, "efficiency_of_an_ideal_solar_cell_0.5_μm_thick_by_direct_absorption_percent": 2.3}, "structure": {"cell": {"a": 3.88, "b": 5.261, "c": 7.889, "alpha": 86.22, "beta": 89.83, "gamma": 87.81}, "sites": [["Na", "2i", 0.491, 0.4623, 0.2841], ["Ce", "1a", 0, 0, 0], ["Cu", "1b", 0, 0, 0.5], ["F", "2i", 0.0187, 0.3307, 0.8262], ["F", "2i", 0.0256, 0.1462, 0.2714], ["F", "2i", 0.3646, 0.766, 0.4683], ["F", "2i", 0.4956, 0.7785, 0.9507]], "relaxed_in": "r²SCAN", "starting_structure": "a calculated one from the Alexandria database"}, "ground_state": {"method": "r²SCAN", "program": "dft", "energy_above_hull_meV_per_atom": 36, "magnetic_order": "ferromagnetic", "kind_of_order_is_decided_in_this_method": false}, "notes_on_the_results": {"notes": ["Every transition is moved up by 2.14 eV, which makes the least direct gap 3.10 eV, as in HSE06. The band gap in HSE06 is 3.04 eV, and without phonons nothing is absorbed between the two.", "The transition across r²SCAN's least direct gap, at the zone-boundary point k = (0, 0.5, 0), is forbidden or nearly so: its Kane energy 2|p|²/m is under 0.01 eV. No transition at that point up to 3.0 eV higher has a mean Kane energy of 1 eV.", "Some polarisation reaches 1 per μm at 3.25 eV, and each has done so by 3.94 eV. But they don't all reach it at once until 4.32 eV.", "Up to 10 eV, the mean ε₂, smoothed by 0.1 eV, has 6 peaks, of which the lowest in energy and the most prominent are 1.2 at 3.5 eV, 0.71 at 5.3 eV, 1.5 at 6.3 eV and 1.4 at 7.0 eV.", "Sunlight (AM1.5G) offers 1.6 mA/cm² above the band gap of 3.04 eV, of which a film 500 nm thick on a mirror, with no reflection at its front, absorbs 0.9 by direct transitions. With only the radiative loss of a perfect absorber with that gap, a film's efficiency would be 2.3%. That is as uncertain as the absorption near the edge.", "The shift exceeds the gap that it corrects, so the strength of the absorption near the edge is uncertain. Where that absorption is strong, the index is uncertain too, even at long wavelengths. In a magnet one shift for all transitions is crude, and those within an ion's own shell, which colour many such crystals, are missing. r²SCAN misplaces the f levels of Ce, so the transitions from or to them are unreliable.", "The remaining notes are on the crystal's structure and ground state.", "The magnetic order is undecided, since the lowest states are too close to rank with confidence.", "Without a U, the gap in r²SCAN of a compound with moments on an open d shell can be several times too narrow."]}, "run_times": {"this_property": ["HSE06 single point with band energies (12 atoms, 48 k-points, bands at 1 k-point, spin-polarised): 72 s on 16 vCPUs (AMD EPYC).", "r²SCAN single point with independent-particle optics, 2 runs (12 atoms, 240 k-points, spin-polarised): 27 s (1 k-point for the optics, 28 empty bands) and 6.0 min (48 empty bands, k·p interpolation between the k-points) on 16 vCPUs.", "Together these used 2.0 vCPU-hours."]}}